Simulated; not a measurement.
{"formula": "Cs2Y2USe6", "space_group": "C2/m", "property": "magnetic ground state among collinear orders", "method": {"name": "r²SCAN+rVV10", "program": "dft", "known_error": "On compounds of Ce, Yb and the actinides in our tests, it told rightly whether a magnet has a net moment or is an antiferromagnet in 29 of 41, and gave moments to 30 of 43 that have no magnetic order. Its competing phases and elements may have used any of our builds. Put on one zero, their energies agreed within 0.13 meV per atom in nine of ten, but about one magnetic run in fifty ended in another state."}, "notes": ["The moments are spins alone, and a site's is that within a sphere whose radius is about 0.4 of its atom's shortest bond.", "The values with spin–orbit coupling rest on a further run, with no atom moved and the spins started along c. All the others leave it out. A small change in an actinide's spin doesn't show that the coupling matters little.", "A partly filled 5f shell has several states in r²SCAN, and a calculation can end in one that is up to 0.1 eV per atom above the lowest, with another gap and another ranking of the magnetic orders.", "The moments on uranium are the spins alone, without the orbital moment, which opposes the spin and is usually as large or larger. The real moments on uranium, and their order, may be quite different, or they may vanish.", "r²SCAN puts the filled 5f levels of uranium too high and the empty ones too low, so the real gap may be much wider than r²SCAN's.", "The nearest spins form triangles, whose three spins can't all be opposed. So a non-collinear order, which this search leaves out, may be lower."], "caution": "Some of these results are doubtful; see the notes after them.", "structure": {"cell": {"a": 7.19, "b": 12.467, "c": 8.833, "beta": 105.95}, "sites": [["Cs", "4g", 0, 0.1677, 0], ["Y", "4h", 0, 0.3332, 0.5], ["U", "2c", 0, 0, 0.5], ["Se", "4i", 0.2685, 0, 0.3154], ["Se", "8j", 0.2279, 0.165, 0.685]], "relaxed_in": "r²SCAN+rVV10", "starting_structure": "a calculated one from the Alexandria database"}, "values": {"magnetic_order": "antiferromagnetic", "kind_of_order_is_decided_in_this_method": false, "net_moment_μB_per_formula_unit": 0.0, "site_moments_μB": {"U": [1.98, -1.98]}, "with_spin_orbit": {"sizes_of_spin_moments_μB": {"U": 1.86}}, "without_it_on_the_same_k_points": {"sizes_of_spin_moments_μB": {"U": 1.98}}, "list_of_orders": [{"order": "the ground state's order (spins opposed in 2/3 of the U–U pairs at 7.19 Å and none at 8.83 Å)", "energy_meV_per_magnetic_atom": -0.5}, {"order": "spins opposed in 2/3 of the U–U pairs at 7.19 Å and all at 8.83 Å", "energy_meV_per_magnetic_atom": -0.5}, {"order": "parallel spins", "energy_meV_per_magnetic_atom": 0}, {"order": "spins opposed in none of the U–U pairs at 7.19 Å and all at 8.83 Å", "energy_meV_per_magnetic_atom": 0.0}]}, "ground_state": {"method": "r²SCAN+rVV10", "program": "dft", "energy_above_hull_meV_per_atom": 0}, "notes_on_the_results": {"notes": ["By their coarse meshes of k-points, the list's energies can be several meV off.", "The magnetic order is undecided, since the lowest states are too close to rank with confidence. One of them has a net moment of 2.0 μB per formula unit, and the values are for another. Spins are opposed in 2/3 of the U–U pairs at 7.19 Å and in none at 8.83 Å. The spins form alternating (110) layers, 6.0 Å apart. With its spins parallel, the net moment is 2.00 μB per formula unit, which counts the spin outside the spheres too. The spins lie 7.2 Å or more apart and hardly couple, so they would be paramagnetic at all but the lowest temperatures.", "This is the lowest state found from seven collinear starts. The list's distances and energies, per U, are from rougher runs with fewer k-points, on the structure relaxed from parallel spins. With the full k-points, and relaxed only where that promised a gain, this state lies 0.6 meV per U below parallel spins. Relaxing this order promised next to no gain, so its structure is the one to which the parallel start relaxed. The gap depends on the order: in r²SCAN+rVV10 and on the same k-points, another state, with a net moment of 2.0 μB per formula unit, has a gap that is 0.07 eV narrower. The list leaves out the state without moments, which lies at +1080."]}}